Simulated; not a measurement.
{"formula": "BaCuInF7", "space_group": "C2/c", "property": "dielectric response", "method": {"name": "r²SCAN finite displacements for the vibrations and the Born charges, by forces and Berry phases, and HSE06 perturbation theory for the electronic permittivity, at 0 K, in its magnetic order", "program": "dft", "known_error": "In our tests of this method on magnetic insulators in which HSE06 gave a value, most of them with a U, the electronic permittivity was typically 5% from the measured one (12 crystals, whose mean errors reached 10%), and the static one typically 7% (15, many measured at room temperature, whose mean errors reached 21%)."}, "notes": ["Perturbation theory here doesn't take r²SCAN with spin, so the electronic permittivity is HSE06's, on the same structure.", "The indices and the reflectance, at normal incidence, hold well below the gap and above the vibrations, and the polarisability is by Clausius and Mossotti's relation. A single permittivity is a mean over directions, and the single index and the reflectance follow from the mean electronic permittivity. The principal indices are listed lowest first, and the birefringence is their spread.", "Tensors have x along a and y in the plane of a and b, and a Born tensor is that of the atom at its site's listed position, with a row for each direction of the field. An element's sites are numbered in the structure's order.", "The listed frequencies are harmonic, at Γ and transverse, with each degenerate set given once. Stability away from Γ wasn't calculated.", "The remaining notes are on the crystal's structure and ground state.", "r²SCAN can choose the wrong magnetic order, or give one to a crystal that really has none."], "caution": "The crystal's structure or ground state is in some doubt; see the notes after the results.", "structure": {"cell": {"a": 9.583, "b": 9.581, "c": 7.747, "beta": 126.76}, "sites": [["Ba", "4e", 0, 0.3882, 0.25], ["Cu", "4c", 0.25, 0.25, 0], ["In", "4a", 0, 0, 0], ["F", "4e", 0, 0.9019, 0.25], ["F", "8f", 0.116, 0.3848, 0.0101], ["F", "8f", 0.1428, 0.1532, 0.4962], ["F", "8f", 0.2255, 0.1233, 0.1797]], "relaxed_in": "r²SCAN", "starting_structure": "a calculated one from the Materials Project"}, "values": {"static_permittivity": 8.65, "electronic_permittivity": 2.34, "ionic_permittivity": 6.31, "refractive_index": 1.53, "principal_refractive_indices": [1.487, 1.545, 1.551], "birefringence": 0.064, "reflectance_below_the_gap": 0.044, "electronic_polarisability_Å3_per_formula_unit": 10.5, "static_permittivity_tensor": [[8.25, 0, 0.61], [0, 8.36, 0], [0.61, 0, 9.33]], "electronic_permittivity_tensor": [[2.4, 0, -0.04], [0, 2.39, 0], [-0.04, 0, 2.22]], "born_charges_e": [{"site": "Ba", "mean": 2.73, "tensor": [[2.79, 0, -0.05], [0, 2.77, 0], [-0.02, 0, 2.65]]}, {"site": "Cu", "mean": 1.96, "tensor": [[2.13, -0.04, -0.25], [-0.03, 2.29, -0.19], [-0.09, -0.02, 1.47]]}, {"site": "In", "mean": 3.15, "tensor": [[3.38, 0.24, -0.04], [0.19, 3.18, 0.08], [-0.3, -0.22, 2.88]]}, {"site": "F1", "mean": -1.19, "tensor": [[-1.1, 0, 0.24], [0, -1.01, 0], [0.31, 0, -1.46]]}, {"site": "F2", "mean": -1.13, "tensor": [[-1.27, 0.35, 0.17], [0.33, -1.22, 0.12], [0.15, 0.1, -0.89]]}, {"site": "F3", "mean": -1.13, "tensor": [[-1.19, -0.19, -0.13], [-0.21, -1.24, 0.17], [-0.1, 0.13, -0.96]]}, {"site": "F4", "mean": -1.07, "tensor": [[-1.14, -0.38, 0], [-0.39, -1.14, 0.04], [0.01, 0.06, -0.92]]}], "infrared_active_frequencies_cm-1": [62, 74, 78, 83, 88, 112, 112, 117, 118, 129, 131, 137, 153, 161, 167, 195, 219, 223, 226, 253, 254, 277, 299, 317, 373, 386, 416, 429, 445, 504, 507, 515, 518], "permittivity_that_each_adds": [0.21, 0.64, 0.78, 0.02, 0.03, 0.63, 0.24, 0.04, 0.24, 0.17, 1.09, 0.0, 0.28, 0.28, 0.08, 0.26, 0.06, 0.15, 0.16, 0.05, 0.13, 0.02, 0.09, 0.0, 0.17, 0.03, 0.05, 0.09, 0.07, 0.03, 0.06, 0.09, 0.06], "other_optical_frequencies_cm-1": [71, 73, 96, 108, 121, 122, 136, 140, 140, 191, 203, 230, 246, 274, 275, 301, 308, 353, 374, 418, 484, 491, 508, 520], "highest_polar_longitudinal_frequency_cm-1": 571}, "ground_state": {"method": "r²SCAN", "program": "dft", "energy_above_hull_meV_per_atom": 9, "magnetic_order": "antiferromagnetic", "kind_of_order_is_decided_in_this_method": false}, "notes_on_the_results": {"notes": ["Of the 6.31 that the ions add to the mean permittivity, 1.09 comes from the vibration at 131 cm⁻¹ (kinetic energy 79% F and 12% Cu), 0.78 from that at 78 cm⁻¹ (46% Ba, 26% Cu and 25% F) and 0.64 from that at 74 cm⁻¹ (36% F, 27% In, 19% Ba and 18% Cu). The lowest vibration that adds 0.1 or more is at 62 cm⁻¹ (52% In, 29% Ba and 15% F), and adds 0.21. The polar vibrations' mean frequency, weighted by what each adds and taken over inverse squares, is 111 cm⁻¹.", "The lowest optical vibration's kinetic energy is 52% In, 29% Ba and 15% F, and the highest one's 100% F.", "The structure's symmetry forbids piezoelectricity.", "For comparison, the crystal was relaxed again and calculated wholly in PBEsol, with a U of 7 eV on Cu. Its volume there is 0.5% smaller. Its gap on the k-mesh is then 3.49 eV. That gives a mean electronic permittivity of 2.60 and a static one of 9.64, with the lowest vibration at 60 cm⁻¹. That relaxation, and any run in PBEsol with phonons or Berry phases, count in this record's times, but not in its values.", "The remaining notes are on the crystal's structure and ground state.", "The magnetic order is undecided, since the lowest states are too close to rank with confidence.", "The gap depends on the order: in r²SCAN and on the same k-points, another state, with a net moment of 1.0 μB per formula unit, has a gap that is 0.13 eV narrower.", "Without a U, the gap in r²SCAN of a compound with moments on an open d shell can be several times too narrow."]}, "run_times": {"this_property": ["r²SCAN finite-difference Γ-point phonons with their ground state (40 atoms, 36 k-points, spin-polarised): 25 min on 16 vCPUs (Intel Xeon).", "r²SCAN single point with Berry-phase polarisation, 31 runs (40 atoms, 48 k-points, spin-polarised): 35 s to 2.5 min each on 16 vCPUs, summing to 55 min.", "HSE06 single point (40 atoms, 8 k-points, spin-polarised): 2.3 min on 16 vCPUs (Intel Xeon).", "HSE06 DFPT permittivity and Born charges with their ground state (40 atoms, 8 k-points, further k-points of its own for the field's response, spin-polarised): 14 min on 32 vCPUs (Intel Xeon).", "PBEsol+U single point, 2 runs (40 atoms, 16 k-points, spin-polarised): 19 to 39 s each on 4 vCPUs.", "PBEsol+U single point (40 atoms, 72 k-points, spin-polarised): 35 s on 16 vCPUs (AMD EPYC).", "PBEsol+U search for the lowest filling of the orbitals (40 atoms, 6 k-points, spin-polarised, light settings): 55 s on 4 vCPUs (AMD EPYC).", "PBEsol+U relaxation (40 atoms, 16 k-points, spin-polarised, 5 steps): 29 s on 16 vCPUs (AMD EPYC).", "PBEsol+U single point with band energies, 2 runs (40 atoms, 72 k-points, spin-polarised): 41 s (bands at 22 k-points) and 93 s (bands at 64 k-points) on 16 vCPUs (AMD EPYC).", "PBEsol+U DFPT Γ-point phonons, permittivity and Born charges with their ground state (40 atoms, 16 k-points, further k-points of its own for the field's response, spin-polarised): 7.8 min on 16 vCPUs (Intel Xeon).", "Together these used 33 vCPU-hours."]}}